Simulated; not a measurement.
{"formula": "HfRuP", "space_group": "P-62m", "property": "electric field gradients and quadrupole couplings", "method": {"name": "r²SCAN", "program": "dft", "known_error": "In our tests on 74 crystals, 83 quadrupole couplings of various elements lay typically 10% from the measured ones, and within 25% four times in five, though small ones can be far off."}, "notes": ["The gradients are for atoms at rest. Vzz is the tensor's principal value of largest size. A coupling is the size of eQVzz/h, for the isotope's tabulated quadrupole moment Q (Stone, IAEA, INDC(NDS)-0833, 2021). A site's number counts its element's sites in the structure's order.", "Spin–orbit coupling is left out, which can move the gradients at and beside Hf. In our tests it moved some heavy elements' by next to nothing, and Bi's in Bi₂Se₃ by over half."], "caution": "Some of these results are doubtful; see the notes after them.", "values": {"sites": {"Hf": {"Vzz_1e21_V_per_m2": -10.9, "asymmetry": 0.53, "Vzz_axis": "at right angles to c (towards a neighbouring P)", "isotope": "177Hf", "quadrupole_coupling_size_MHz": 889, "highest_NQR_line_MHz": 185}, "Ru": {"Vzz_1e21_V_per_m2": -4.58, "asymmetry": 0.6, "isotope": "101Ru", "quadrupole_coupling_size_MHz": 50.9, "highest_NQR_line_MHz": 14.4}, "P1": {"Vzz_1e21_V_per_m2": -1.47, "asymmetry": 0.0}, "P2": {"Vzz_1e21_V_per_m2": -1.67, "asymmetry": 0.0}}}, "structure": {"cell": {"a": 6.396, "c": 3.781}, "sites": [["Hf", "3f", 0.4166, 0, 0], ["Ru", "3g", 0.7536, 0, 0.5], ["P", "1a", 0, 0, 0], ["P", "2d", "1/3", "2/3", 0.5]], "relaxed_in": "r²SCAN", "starting_structure": "a calculated one from the Materials Project"}, "ground_state": {"method": "r²SCAN", "program": "dft", "energy_above_hull_meV_per_atom": 14, "magnetic_order": "none"}, "notes_on_the_results": {"notes": ["At Ru, P1 and P2, a coarser mesh of k-points may change the gradient by up to a quarter, or by 0.04 × 10²¹ V/m² where it is small.", "The remaining notes are on the crystal's structure and ground state.", "The crystal lies 14 meV per atom above another structure of this formula, one built by analogy with a form of ZrRuP, in space group Pnma."]}, "run_times": {"this_property": ["r²SCAN single point with electric field gradients (9 atoms, 3,718 k-points): 27 s on 16 vCPUs (AMD EPYC).", "r²SCAN single point with electric field gradients (9 atoms, 1,700 k-points): 32 s on 4 vCPUs (AMD EPYC).", "Together these used 9.3 vCPU-minutes."]}}